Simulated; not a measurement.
{"formula": "AmRe3O12", "space_group": "P6_3/m", "property": "electric field gradients and quadrupole couplings", "method": {"name": "r²SCAN", "program": "dft", "known_error": "In our tests on 74 crystals, none a known magnet or with a U, 83 quadrupole couplings lay typically 10% from the measured ones, but small ones can be far off, and in four salts with nearly degenerate d orbitals Fe's Mössbauer splittings were mostly 1.6 to 3 times too large."}, "notes": ["The gradients are for atoms at rest. Vzz is the tensor's principal value of largest size. A coupling is the size of eQVzz/h, for the isotope's tabulated quadrupole moment Q (Stone, IAEA, INDC(NDS)-0833, 2021). A site's number counts its element's sites in the structure's order. The gradients are calculated with harder PAW data than usual, which can change the gradients at elements other than Re by about a tenth.", "Spin–orbit coupling is left out, which can move the gradients at and beside Am and Re. In our tests it moved some heavy elements' by next to nothing, and Bi's in Bi₂Se₃ by over half.", "The remaining notes are on the crystal's structure and ground state.", "Rough estimates, from structures that learned potentials relaxed, put some other structures of this formula higher, and DFT didn't calculate them.", "Nearly all the compounds of Am from which the hull is built are copies of like elements' compounds, so a missing competing phase is likelier than usual.", "A partly filled 5f shell has several states in r²SCAN, and a calculation can end in one that is up to 0.1 eV per atom above the lowest, with another gap and another ranking of the magnetic orders. In our tests against measurement, r²SCAN bound trivalent americium too weakly, by about 0.8 eV for each Am atom, and tetravalent by 0.4. So it can make americium divalent where it really isn't.", "The ground state's moments on americium are the spins alone, without the orbital moments that spin–orbit coupling brings. In trivalent americium, the usual kind, the orbital moment cancels the spin, so americium may really have no moment.", "r²SCAN puts the filled 5f levels of americium too high and the empty ones too low, so the real gap may be much wider than r²SCAN's, as it was by 1.5 to 2 eV in our tests of three dioxides.", "The ground state's band edges weren't searched for again with spin–orbit coupling, so its gap with that may be too wide. The ground state's two gaps alone don't show whether spin–orbit coupling has inverted the bands.", "With spin–orbit coupling a gap in r²SCAN is usually too narrow, unless the bands are inverted, so it needn't be nearer the real one than the gap without.", "r²SCAN can choose the wrong magnetic order, or give one to a crystal that really has none."], "caution": "Some of these results are doubtful; see the notes after them.", "values": {"sites": {"Am": {"Vzz_1e21_V_per_m2": null}, "Re": {"Vzz_1e21_V_per_m2": -3.78, "asymmetry": 0.25, "Vzz_axis": "at right angles to c", "isotope": "187Re", "quadrupole_coupling_size_MHz": 177, "highest_NQR_line_MHz": 52.6}, "O1": {"Vzz_1e21_V_per_m2": 3.91, "asymmetry": 0.4, "isotope": "17O", "quadrupole_coupling_size_MHz": 2.42, "highest_NQR_line_MHz": 0.705}, "O2": {"Vzz_1e21_V_per_m2": 1.27, "asymmetry": 0.95, "isotope": "17O", "quadrupole_coupling_size_MHz": 0.787, "highest_NQR_line_MHz": 0.21}, "O3": {"Vzz_1e21_V_per_m2": 4.06, "asymmetry": 0.54, "isotope": "17O", "quadrupole_coupling_size_MHz": 2.51, "highest_NQR_line_MHz": 0.717}}}, "structure": {"cell": {"a": 10.153, "c": 6.306}, "sites": [["Am", "2c", "1/3", "2/3", 0.25], ["Re", "6h", 0.396, 0.0898, 0.25], ["O", "6h", 0.1073, 0.4019, 0.25], ["O", "6h", 0.2759, 0.1609, 0.25], ["O", "12i", 0.1544, 0.6426, 0.5267]], "relaxed_in": "r²SCAN", "starting_structure": "a guess, made by putting other elements into another crystal's structure, with its cell estimated from like compounds, by learned potentials and a fit to DFT's volumes"}, "ground_state": {"method": "r²SCAN", "program": "dft", "energy_above_hull_meV_per_atom": 0, "magnetic_order": "antiferromagnetic", "kind_of_order_is_decided_in_this_method": false}, "notes_on_the_results": {"notes": ["In 10²¹ V/m², Vzz comes out as −12.0 (asymmetry 0.09) at Am. That isn't given as a value, since the f shell may be partly filled, and this calculation can't be relied on for which of its orbitals are filled.", "By Löwdin's projections, Re's d orbitals hold 4.57 electrons, and dxy + dx²−y² − (dxz + dyz)/2 − dz² is −0.03, with z along the axis of Vzz. These counts move charge from anions to cations, so they compare only between sites with like neighbours, and to about 0.03 electron. A positive imbalance makes Vzz more positive, but uneven p orbitals, which aren't counted, often outweigh it.", "The gradients are those of the magnetic state, whose order, uneven filling of the orbitals or slight distortion can give a site a gradient or an asymmetry that the structure's symmetry forbids. Where it makes a site's atoms differ, the largest is given. Vzz runs from −3.78 to −3.63 at Re, from +3.70 to +3.91 at O1, from −1.23 to +1.27 at O2 and from +3.93 to +4.06 at O3. An NQR line leaves out the hyperfine field of that order, which would split it.", "Where the asymmetry is near 1, Vzz's sign and axis say little.", "The remaining notes are on the crystal's structure and ground state.", "The magnetic order is undecided, since the lowest states are too close to rank with confidence.", "The gap depends on the order: in r²SCAN and on the same k-points, another state, with a net moment of 6.0 μB per formula unit, has a gap that is 0.08 eV narrower.", "A distortion to a lower symmetry strains the crystal by up to 0.4% and shifts atoms by up to 0.04 Å, which is averaged out in the structure that is given."]}, "run_times": {"this_property": ["r²SCAN single point with electric field gradients (64 atoms, 48 k-points, spin-polarised, 800 eV cutoff): 49 min on 32 vCPUs (Intel Xeon).", "r²SCAN single point (64 atoms, 48 k-points, spin-polarised): 19 min on 16 vCPUs (Intel Xeon).", "Together these used 31 vCPU-hours."]}}